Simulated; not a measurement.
{"formula": "C20H24N2", "space_group": "P-1", "property": "effective masses", "method": {"name": "r²SCAN+rVV10 without spin–orbit coupling or phonons, as the bare bands' conductivity masses, averaged over each edge's carriers at 300 K", "program": "The DFT code and BoltzTraP2 26.3.1"}, "notes": ["A carrier's mass is the harmonic mean over directions.", "The distance to the next band is the least at one k-point, among the states within 0.1 eV of the edge.", "A density-of-states mass gives the effective density of states at 300 K, and can lie under the conductivity mass where a band isn't parabolic.", "Values are capped at 50 mₑ. A heavier mass is only rough, and the interpolation's noise can make it far too light.", "Coordinates of k are in the reciprocal axes of the conventional cell.", "The remaining notes are on the crystal's structure and ground state.", "In a crystal of molecules, the gap in r²SCAN+rVV10 was typically 35 to 45% narrower than by G₀W₀ in our tests."], "caution": "Some of these results are doubtful; see the notes after them.", "values": {"electron_mass_mₑ": 29, "electron_masses_by_direction_mₑ": {"at 9° from [01−1]": 14, "at 14° from a": 47, "at 11° from [1−1−1]": "over 50"}, "electron_density_of_states_mass_mₑ": 15, "effective_density_of_conduction_states_at_300_K_per_cm3": 1.4e+21, "conduction_bottom_at": "zone-boundary point k = (0.5, 0, 0)", "distance_to_the_next_conduction_band_eV": 1.58, "hole_mass_mₑ": 13, "hole_masses_by_direction_mₑ": {"at 8° from a": 8.8, "at 13° from c": 14, "at 3° from the normal to the ac plane": 27}, "hole_density_of_states_mass_mₑ": 14, "effective_density_of_valence_states_at_300_K_per_cm3": 1.3e+21, "valence_top_at": "near k = (0.52, 0.28, −0.27)", "distance_to_the_next_valence_band_eV": 0.0}, "structure": {"cell": {"a": 7.45, "b": 7.572, "c": 7.988, "alpha": 71.12, "beta": 84.82, "gamma": 70.49}, "sites": [["C", "2i", 0.0724, 0.2505, 0.4953], ["C", "2i", 0.0763, 0.4215, 0.0621], ["C", "2i", 0.1815, 0.095, 0.2521], ["C", "2i", 0.1903, 0.0831, 0.4306], ["C", "2i", 0.2469, 0.4713, 0.0911], ["C", "2i", 0.2868, 0.9576, 0.9982], ["C", "2i", 0.2957, 0.9408, 0.1894], ["C", "2i", 0.3143, 0.9131, 0.5449], ["C", "2i", 0.4206, 0.7759, 0.3077], ["C", "2i", 0.4296, 0.7604, 0.4849], ["H", "2i", 0.0755, 0.6956, 0.5512], ["H", "2i", 0.0742, 0.2044, 0.6396], ["H", "2i", 0.1275, 0.3749, 0.4486], ["H", "2i", 0.1514, -0.0493, 0.9624], ["H", "2i", 0.2049, 0.5873, 0.1541], ["H", "2i", 0.3072, 0.5321, 0.9644], ["H", "2i", 0.3025, 0.096, 0.9108], ["H", "2i", 0.3213, 0.9036, 0.6826], ["H", "2i", 0.353, 0.3414, 0.1742], ["H", "2i", 0.4008, 0.8372, 0.9692], ["H", "2i", 0.5133, 0.6591, 0.2586], ["H", "2i", 0.4718, 0.3692, 0.4256], ["N", "2i", 0.0492, 0.2553, 0.1333]], "relaxed_in": "r²SCAN+rVV10", "starting_structure": "a measured one from the Crystallography Open Database"}, "ground_state": {"method": "r²SCAN+rVV10", "program": "dft", "energy_above_hull_meV_per_atom": 134, "magnetic_order": "none"}, "notes_on_the_results": {"notes": ["Electrons, whose edge lies at the zone-boundary point k = (0.5, 0, 0): 14.1 mₑ at 9° from [01−1], 47.0 at 14° from a and 99 at 11° from [1−1−1], with a harmonic mean of 29.3. Their density-of-states mass, with all bands and valleys, is 14.5 mₑ. At the edge's own wavevector, the next band lies 1.68 eV higher. Among the states within 0.1 eV of the edge, that vertical distance falls to about 1.58 eV.", "HSE06 puts the conduction bottom near k = (0.38, 0.07, 0.12), so the electrons' masses may differ from these.", "HSE06 puts the valence top near k = (0.38, 0.07, 0.12), so the holes' masses may differ from these.", "The remaining notes are on the crystal's structure and ground state.", "Its volume ends 7% smaller than in the measured structure from which it began. The calculation leaves out thermal and zero-point expansion."], "on_the_method": {"known_error": "We have no test on crystals of molecules or on bands as narrow as its electrons' and holes', whose masses depend strongly on the functional, and whose real carriers often hop as small polarons."}}, "run_times": {"this_property": ["r²SCAN+rVV10 single point with band energies, 6 runs (46 atoms, 3×3×3 k-mesh): from 4 s (bands at 1 k-point) to 20 s (bands at 320 k-points) on 16 vCPUs (AMD EPYC), summing to 68 s.", "BoltzTraP2, band interpolation and Boltzmann transport (46 atoms, 4 bands, 498 irreducible k-points): 5 s on 4 vCPUs (AMD EPYC).", "Together these used 18 vCPU-minutes."]}}